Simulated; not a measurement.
{"formula": "C14H10N2O4PtS4", "space_group": "P-1", "property": "relaxed structure and formation energy", "method": {"name": "r²SCAN+rVV10", "program": "dft", "known_error": "On molecular and organic crystals with hydrogen in our tests, none with a Hubbard U, it put 14 formation energies 0.1 eV per atom below their measured enthalpies, and made volumes 5% too small, on average. Its competing phases and elements may have used any of our builds. Put on one zero, their energies agreed within 0.13 meV per atom in nine of ten, but about one magnetic run in fifty ended in another state."}, "notes": ["The values with spin–orbit coupling rest on a further run, with no atom moved. All the others leave it out.", "The hull is built from a list of measured and predicted phases of these elements, in the same method. Most of those were relaxed by a learned potential and then loosely by DFT, which in a few left the potential's cell as it was.", "In our tests the cohesive energies of 22 transition metals missed by 0.4 eV per atom on average, and a compound carries its elements' errors in proportion.", "The formation energy leaves out zero-point energy, which matters with so much hydrogen, and in our tests those of compounds rich in N–H bonds lay 0.06 to 0.19 eV per atom below their measured enthalpies.", "The cohesive energy is relative to free atoms, and not to free molecules.", "An organic compound can lie far above the hull and still keep, since its bonds change only over high barriers.", "The groups are judged by their atoms' distances, and leave out bonds to metals.", "A label such as H1 counts that element's sites, in the structure's order.", "The formation energy is relative to N₂ molecules, H₂ molecules, fcc Pt, graphite, O₂ molecules and orthorhombic S₈.", "Our list of phases has no other structure of this formula, so none was compared."], "caution": "Some of these results are doubtful; see the notes after them.", "values": {"formation_energy_eV_per_atom": -0.235, "energy_above_hull_meV_per_atom": 223, "cohesive_energy_eV_per_atom": 5.11, "band_gap_eV": 0.92, "gap_is_direct": false, "least_direct_gap_eV": 0.95, "density_g_per_cm3": 2.51, "volume_Å3_per_atom": 11.24, "magnetic_order": "none", "formation_energy_with_spin_orbit_eV_per_atom": -0.233, "band_gap_with_spin_orbit_eV": 0.83, "least_direct_gap_with_spin_orbit_eV": 0.84, "covalent_groups_of_non_metals_per_formula_unit": {"C10H10N2": 1, "C2O2S2": 2}, "dimensions_of_bonding": 0, "is_polar": false, "nearest_neighbours_Å": {"N–H": 1.04, "H–C": 1.08, "C–O": 1.22, "C–C": 1.37, "C–S": 1.71, "Pt–S": 2.28}, "neighbours": {"N": "1 H at 1.04 Å and 2 C at 1.34 Å (C–N–C 122°)", "H1, H3, H4 and H5": "1 C at 1.08 Å", "H2": "1 N at 1.04 Å, facing 1 O at 1.75 Å (N–H···O 154°)", "Pt": "4 S (2 at 2.28 and 2 at 2.31 Å) [PtS₄ square]", "C1 and C2": "1 H at 1.08 Å, 1 N at 1.34 Å and 1 C at 1.37 to 1.38 Å (N–C–C 120°)", "C3 and C4": "1 H at 1.08 Å and 2 C at 1.37 to 1.40 Å (C–C–C 120°)", "C5": "3 C (2 at 1.40 and 1 at 1.47 Å)", "C6 and C7": "1 O at 1.22 to 1.23 Å, 1 C at 1.54 Å and 1 S at 1.71 to 1.73 Å", "O1 and O2": "1 C at 1.22 to 1.23 Å", "S1 and S2": "1 C at 1.71 to 1.73 Å and 1 Pt at 2.28 to 2.31 Å (C–S–Pt 106 to 107°)"}, "lowest_mixture_of_other_formulas": [{"formula": "C", "share_of_atoms": 0.4}, {"formula": "(NH4)2SO4", "space_group": "Pna2_1", "share_of_atoms": 0.321, "formation_energy_eV_per_atom": -0.92, "structure_is_from": "the Materials Project"}, {"formula": "(NH4)2S5", "space_group": "P2_1/c", "share_of_atoms": 0.107, "formation_energy_eV_per_atom": -0.3, "structure_is_from": "the Materials Project"}, {"formula": "H2O", "space_group": "R-3", "share_of_atoms": 0.086, "formation_energy_eV_per_atom": -1.067, "structure_is_from": "the Materials Project"}, {"formula": "PtS2", "space_group": "P-3m1", "share_of_atoms": 0.086, "formation_energy_eV_per_atom": -0.444, "structure_is_from": "the Materials Project"}], "energy_above_that_mixture_meV_per_atom": 223}, "measured": ["Measured at 173 K: a = 7.189 Å, b = 8.143 Å, c = 8.419 Å, α = 84.25°, β = 67.79° and γ = 63.87° (Adams et al., Dalton transactions, 2006; COD 7007371). The relaxed volume is 3.6% smaller. In the measured cell, the relaxed fractional coordinates put every atom but H within 0.05 Å of its measured place, and every H within 0.20 Å. A measured place of H is often rough, above all where it was found with X-rays, which hardly see H and put it too near the atom that it is bonded to.", "Measured: volume 11.67 Å³/atom (173 K, diffraction)."], "structure": {"cell": {"a": 7.104, "b": 8.093, "c": 8.235, "alpha": 83.3, "beta": 68.8, "gamma": 63.22}, "sites": [["N", "2i", 0.0165, 0.6821, 0.3689], ["H", "2i", 0.1005, 0.4803, 0.7004], ["H", "2i", 0.1351, 0.2507, 0.5285], ["H", "2i", 0.1444, 0.8409, 0.4304], ["H", "2i", 0.2415, 0.3768, 0.037], ["H", "2i", 0.4942, 0.7161, 0.1769], ["Pt", "1a", 0, 0, 0], ["C", "2i", 0.0386, 0.555, 0.2638], ["C", "2i", 0.1766, 0.7376, 0.339], ["C", "2i", 0.2294, 0.4791, 0.1188], ["C", "2i", 0.371, 0.6656, 0.1957], ["C", "2i", 0.3996, 0.5362, 0.0797], ["C", "2i", 0.4306, 0.7896, 0.6525], ["C", "2i", 0.4895, 0.9253, 0.7167], ["O", "2i", 0.3267, 0.0751, 0.3659], ["O", "2i", 0.4287, 0.314, 0.475], ["S", "2i", 0.1704, 0.7919, 0.7632], ["S", "2i", 0.3008, 0.0675, 0.8993]], "relaxed_in": "r²SCAN+rVV10", "before_relaxation": {"source": "a measured one from the Crystallography Open Database", "space_group": "P-1", "cell": {"a": 7.189, "b": 8.143, "c": 8.419, "alpha": 84.25, "beta": 67.79, "gamma": 63.87}, "sites": [["N", "2i", 0.0125, 0.6835, 0.3659], ["H", "2i", 0.0781, 0.4805, 0.7164], ["H", "2i", 0.113, 0.262, 0.551], ["H", "2i", 0.1506, 0.8261, 0.4162], ["H", "2i", 0.2477, 0.39, 0.0432], ["H", "2i", 0.4769, 0.7084, 0.1736], ["Pt", "1a", 0, 0, 0], ["C", "2i", 0.0372, 0.5567, 0.2599], ["C", "2i", 0.1715, 0.7381, 0.3373], ["C", "2i", 0.2289, 0.4812, 0.1175], ["C", "2i", 0.3651, 0.6678, 0.1944], ["C", "2i", 0.3971, 0.5374, 0.0806], ["C", "2i", 0.431, 0.79, 0.6557], ["C", "2i", 0.4877, 0.9266, 0.7215], ["O", "2i", 0.3285, 0.0748, 0.36], ["O", "2i", 0.4265, 0.3126, 0.4706], ["S", "2i", 0.1714, 0.793, 0.7637], ["S", "2i", 0.298, 0.0689, 0.9029]]}}, "notes_on_the_results": {"notes": ["DFT reaches this structure both by itself and after a learned potential has taken the relaxation's first steps. No distortion of lower symmetry was looked for, except any that an order of spins or orbitals brings, so the crystal may be unstable against one.", "The strongest bonds, judged by their lengths, form separate C₁₀H₁₀N₂ and PtC₄O₄S₄ groups, and the shortest contact between those is H–O at 1.75 Å. Between atoms other than H it is N–O at 2.72 Å.", "No moments survive from a start with parallel spins.", "The band gap is indirect, from the zone-boundary point k = (0.5, 0, 0) to the zone-boundary point k = (0.5, 0.5, 0.5). The least direct gap lies at the zone-boundary point k = (0.5, 0.5, 0.5). Here k is in the reciprocal axes of the conventional cell.", "In our tests on crystals of molecules, so narrow a gap in r²SCAN+rVV10 was typically 25 to 40% narrower than HSE06's."]}, "run_times": {"relaxation_and_ground_state": ["The learned potential PET-MAD, first guess at the structure, which DFT may not use (35 atoms): 30 s on 4 vCPUs (AMD EPYC).", "r²SCAN+rVV10 single point, 6 runs (35 atoms): from 7 s (36 k-points) to 26 s (120 k-points, spin-polarised) on 16 vCPUs (AMD EPYC), summing to 1.8 min.", "r²SCAN+rVV10 relaxation, 5 runs (35 atoms): from 15 s (48 k-points, 2 steps) to 37 s (48 k-points, 12 steps) on 16 vCPUs (AMD EPYC), summing to 2.0 min.", "r²SCAN+rVV10 single point with band energies, 2 runs (35 atoms, 80 k-points): 17 s (bands at 29 k-points) and 18 s (bands at 204 k-points) on 16 vCPUs (AMD EPYC).", "r²SCAN+rVV10+SOC single point with band energies (35 atoms, 36 k-points, bands at 13 k-points): 20 s on 16 vCPUs (AMD EPYC).", "Together these used 77 vCPU-minutes."]}}